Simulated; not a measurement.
{"material": "amorphous SiO₂/largely crystalline HfO₂ with an oxide layer of 75% Ge and 25% Ba", "family": "dipole layers between amorphous silica and largely crystalline hafnia", "design": {"dopant": "Ba", "codopant": "Ge", "share": 75}, "added_cations_1e14_per_cm2": {"Ba": 1.81, "Ge": 5.44}, "method": "Learned potentials made this structure. NEP89 quenched the two films, and PET-MAD relaxed them, and then, with every mass set to 25 u, melted the middle of the stack at 5000 K, held it at 3200 K for 4.5 ps, cooled it to 1400 K in 9 ps and then to 100 K, and relaxed it. r²SCAN at 500 eV (PAW, Γ point, dipole correction) then relaxed it for up to 12 steps, towards 0.12 eV/Å. Atoms tagged 0 stayed where the potentials put them, and those tagged 2 moved as one body. The undoped stacks' and crystalline oxides' values were calculated beforehand in the DFT code, with the same PAW files. A threshold shift is the vacuum step of a blank, which is the same stack with a layer of HfO₂, less this stack's.", "check_against_measurements": "This method missed its check: for six elements, differences between mean shifts were 0.32 V off, where 0.25 was allowed and predicting no change gives 0.44. That supports a large change's direction, and not its size. The other quantities are unchecked. No measured shift was compared for Ba. No measured shift was compared for Ge.", "limits": "There is no silicon channel, gate metal or fixed charge, and the layer was put at the interface by hand. The potentials have no explicit long-range electrostatics. PET-MAD's energies favour large dipoles more than r²SCAN's do, so it probably exaggerates differences between layers. The slab's free faces can set its gap. The melt's height is fixed by an assumed volume for each oxide, which the added thickness mostly repeats.", "note": "This is one small glass. Its step scatters from glass to glass by 0.6 to 1.2 V, depending on the layer, so only the mean of many is a prediction. A state's shares are as the DFT code divides it among the atoms, and another division would give other shares.", "zero_of_the_shifts": "The blank only adds HfO₂ to HfO₂, which should shift nothing, yet its vacuum step lies 0.26 ± 0.05 V from that of the stack with no layer, for an unknown cause. So the zero of these shifts is unsure by about that much, and those from the blank were mostly more negative than the measured ones.", "threshold_shift_of_all_cells_V": {"mean": -0.513, "standard_error": 0.077, "cells": 126, "mean_from_the_stack_with_no_layer": -0.243}, "r2SCAN": {"vacuum_step_hafnia_less_silica_eV": -0.804, "slab_gap_eV": 3.918, "highest_filled_state_shares": {"Si": 0.0, "O": 0.96, "Hf": 0.03, "Ge": 0.01, "Ba": 0.0}, "lowest_empty_state_shares": {"Si": 0.06, "O": 0.63, "Hf": 0.04, "Ge": 0.24, "Ba": 0.03}, "threshold_shift_V": -0.669, "largest_force_left_eV_per_angstrom": 0.074, "dopants": {"Ba": {"effective_coordination_number": 6.52, "oxygen_bond_angstrom": 2.805, "share_of_its_oxygens_on_Si": 0.33, "share_of_its_oxygens_on_Hf": 0.6}, "Ge": {"effective_coordination_number": 4.3, "oxygen_bond_angstrom": 1.791, "share_of_its_oxygens_on_Si": 0.29, "share_of_its_oxygens_on_Hf": 0.58}}, "Si_O_Si_bridges": 44, "oxygens_on_one_Si": 8, "O_O_bonds": 0}, "structure_from_the_learned_potentials": {"cell_angstrom": [10.5, 10.5, 29.0], "elements": "Si Si O O O O O Si O O Si O O O Si O O O Si O O Si Si O O O O Si O O O O Si O Si O Si O Si O O O O O Si O Si Si Si O O Si Si O O O O O O Si O O O O O Si O Si Si O Si O O O O Hf O Hf Hf Hf O O O O O O Hf Hf Hf O O O Hf Hf Hf O O O O O Hf O O O O Hf Hf O O Hf O Hf O O O Hf Hf O O O Hf Hf O O Hf O Hf Hf O Hf O Hf O O O O O O O O O O O O O O O O Ge Ge Ge Ge O O Ba O O O O Ba O O Ge O Ge O", "tags": "0001110101000000110010010001101100011110110111111000000001011011000101102221221221121121121221121121222211112222121212121211112221221111111122221111111111111111111111", "positions_angstrom": [[7.484, 8.54, 6.152], [7.099, 0.85, 6.141], [1.597, 6.34, 5.81], [1.815, 2.319, 12.758], [9.347, 5.618, 12.011], [8.54, 0.06, 11.375], [4.735, 9.194, 8.819], [1.918, 8.998, 11.577], [6.748, 2.186, 5.274], [0.376, 9.345, 11.365], [2.865, 2.581, 6.277], [6.34, 3.605, 7.385], [8.898, 7.745, 6.199], [1.711, 3.65, 5.84], [1.023, 4.974, 6.452], [5.766, 0.5, 7.041], [5.57, 4.44, 12.222], [0.153, 4.038, 13.71], [5.43, 6.338, 5.916], [4.28, 2.982, 5.637], [6.753, 1.791, 11.96], [6.027, 9.98, 8.291], [9.657, 0.68, 7.971], [9.659, 3.041, 11.429], [5.428, 6.012, 7.531], [2.886, 7.628, 7.767], [1.308, 4.886, 8.054], [5.011, 4.759, 10.757], [1.375, 6.282, 10.323], [9.919, 5.189, 6.26], [6.617, 0.247, 9.608], [2.257, 4.921, 12.432], [6.574, 5.019, 8.168], [10.076, 2.051, 8.765], [5.82, 3.424, 5.844], [1.453, 3.242, 10.021], [6.956, 0.368, 11.197], [2.567, 10.197, 12.44], [2.501, 6.174, 11.48], [6.456, 7.503, 5.486], [2.999, 1.339, 10.448], [9.832, 4.666, 9.518], [7.07, 8.876, 7.7], [2.323, 7.588, 12.348], [9.384, 4.117, 12.652], [6.287, 4.97, 9.76], [1.79, 3.777, 13.507], [2.876, 1.279, 12.09], [9.438, 9.461, 10.632], [3.097, 2.569, 7.877], [2.08, 8.963, 5.681], [1.762, 10.338, 6.511], [2.645, 7.499, 6.162], [8.332, 1.097, 7.161], [2.472, 10.2, 7.955], [7.482, 9.965, 5.341], [10.321, 6.966, 8.21], [2.597, 8.775, 10.156], [4.007, 6.961, 5.473], [0.465, 5.757, 9.11], [6.052, 2.464, 14.5], [2.395, 1.121, 5.756], [9.552, 9.945, 9.076], [4.064, 3.655, 10.06], [0.201, 0.15, 6.841], [9.241, 6.435, 7.089], [7.943, 5.784, 7.781], [10.335, 3.172, 9.935], [3.154, 8.936, 8.689], [8.747, 8.015, 11.036], [2.893, 2.69, 9.505], [5.884, 4.93, 5.188], [5.633, 4.163, 21.795], [5.635, 7.663, 21.789], [8.161, 0.669, 21.99], [2.433, 9.406, 18.088], [8.158, 7.668, 21.986], [4.376, 0.663, 23.373], [5.562, 0.817, 19.582], [9.626, 4.165, 23.384], [2.906, 7.66, 21.98], [3.801, 0.44, 18.655], [3.703, 7.944, 18.894], [0.386, 0.676, 21.791], [6.044, 10.11, 17.779], [1.616, 5.984, 19.9], [4.378, 4.161, 23.378], [4.292, 4.413, 16.438], [4.854, 0.598, 16.532], [5.666, 2.415, 23.752], [9.423, 2.313, 19.94], [0.382, 4.163, 21.802], [9.627, 7.666, 23.373], [7.886, 5.87, 18.201], [0.002, 3.988, 19.629], [3.227, 2.409, 23.807], [1.459, 9.407, 20.101], [2.53, 4.088, 14.897], [0.418, 9.418, 23.736], [1.18, 7.846, 17.905], [1.795, 9.414, 22.268], [0.384, 7.662, 21.791], [2.91, 0.666, 21.982], [3.228, 9.411, 23.794], [3.161, 6.052, 16.982], [10.481, 0.54, 19.688], [5.321, 4.13, 19.635], [3.51, 4.24, 18.532], [8.477, 5.921, 23.806], [9.63, 0.667, 23.376], [5.637, 0.673, 21.793], [1.791, 2.413, 22.281], [9.082, 7.556, 18.094], [5.666, 9.414, 23.74], [6.277, 2.042, 17.975], [7.043, 5.916, 22.278], [2.653, 2.327, 18.572], [8.158, 4.166, 21.998], [1.475, 2.396, 20.214], [3.228, 5.916, 23.804], [5.536, 7.582, 19.714], [7.045, 9.418, 22.276], [9.557, 5.776, 19.62], [5.908, 4.806, 17.757], [7.9, 9.243, 18.082], [6.874, 2.487, 20.185], [4.375, 7.66, 23.368], [1.79, 5.91, 22.28], [8.479, 9.416, 23.804], [0.046, 7.64, 19.556], [0.417, 5.918, 23.752], [7.042, 2.417, 22.283], [1.262, 0.667, 18.124], [8.69, 0.722, 18.219], [6.555, 9.428, 20.114], [3.421, 9.731, 16.358], [6.831, 5.862, 20.09], [3.851, 2.406, 16.734], [9.377, 9.351, 19.732], [5.532, 0.002, 14.733], [8.479, 2.416, 23.812], [5.666, 5.914, 23.745], [0.418, 2.413, 23.755], [2.907, 4.162, 21.995], [4.274, 2.413, 19.97], [5.465, 5.078, 14.898], [8.366, 6.038, 16.114], [8.042, 8.978, 16.031], [8.829, 7.17, 12.582], [6.301, 4.028, 13.764], [8.342, 7.514, 15.191], [3.032, 6.131, 18.803], [8.627, 3.881, 18.164], [1.046, 3.67, 17.999], [4.809, 8.204, 13.898], [8.046, 4.011, 13.538], [4.198, 1.678, 12.849], [7.351, 7.301, 13.62], [6.611, 7.526, 18.081], [0.604, 5.519, 16.148], [5.995, 9.991, 12.207], [4.039, 6.098, 10.934], [5.762, 1.095, 13.337], [4.334, 5.902, 20.052], [7.976, 2.308, 18.663], [9.793, 7.541, 14.059]]}, "structure_after_r2SCAN": {"cell_angstrom": [10.5, 10.5, 29.0], "elements": "Si Si O O O O O Si O O Si O O O Si O O O Si O O Si Si O O O O Si O O O O Si O Si O Si O Si O O O O O Si O Si Si Si O O Si Si O O O O O O Si O O O O O Si O Si Si O Si O O O O Hf O Hf Hf Hf O O O O O O Hf Hf Hf O O O Hf Hf Hf O O O O O Hf O O O O Hf Hf O O Hf O Hf O O O Hf Hf O O O Hf Hf O O Hf O Hf Hf O Hf O Hf O O O O O O O O O O O O O O O O Ge Ge Ge Ge O O Ba O O O O Ba O O Ge O Ge O", "tags": "0001110101000000110010010001101100011110110111111000000001011011000101102221221221121121121221121121222211112222121212121211112221221111111122221111111111111111111111", "positions_angstrom": [[7.484, 8.54, 6.152], [7.099, 0.85, 6.141], [1.597, 6.34, 5.81], [1.774, 2.201, 12.611], [9.41, 5.469, 11.868], [8.478, -0.162, 11.392], [4.735, 9.194, 8.819], [1.923, 8.951, 11.572], [6.748, 2.186, 5.274], [0.39, 9.35, 11.363], [2.865, 2.581, 6.277], [6.34, 3.605, 7.385], [8.898, 7.745, 6.199], [1.711, 3.65, 5.84], [1.023, 4.974, 6.452], [5.766, 0.5, 7.041], [5.582, 4.395, 12.13], [0.156, 3.918, 13.605], [5.43, 6.338, 5.916], [4.28, 2.982, 5.637], [6.858, 1.739, 11.922], [6.027, 9.98, 8.291], [9.657, 0.68, 7.971], [9.649, 2.923, 11.362], [5.428, 6.012, 7.531], [2.886, 7.628, 7.767], [1.308, 4.886, 8.054], [4.996, 4.759, 10.706], [1.347, 6.291, 10.3], [9.919, 5.189, 6.26], [6.664, 0.277, 9.548], [2.231, 4.838, 12.305], [6.574, 5.019, 8.168], [10.076, 2.051, 8.765], [5.82, 3.424, 5.844], [1.465, 3.232, 10.004], [6.938, 0.294, 11.155], [2.625, 10.139, 12.402], [2.486, 6.144, 11.434], [6.456, 7.503, 5.486], [3.01, 1.282, 10.359], [9.829, 4.633, 9.478], [7.07, 8.876, 7.7], [2.295, 7.531, 12.334], [9.382, 4.006, 12.565], [6.291, 4.983, 9.744], [1.771, 3.656, 13.333], [2.896, 1.202, 11.996], [9.471, 9.386, 10.582], [3.097, 2.569, 7.877], [2.08, 8.963, 5.681], [1.762, 10.338, 6.511], [2.645, 7.499, 6.162], [8.332, 1.097, 7.161], [2.472, 10.2, 7.955], [7.482, 9.965, 5.341], [10.321, 6.966, 8.21], [2.587, 8.733, 10.144], [4.007, 6.961, 5.473], [0.447, 5.746, 9.101], [5.912, 2.58, 14.402], [2.395, 1.121, 5.756], [9.575, 9.951, 9.062], [4.07, 3.636, 10.022], [0.201, 0.15, 6.841], [9.241, 6.435, 7.089], [7.943, 5.784, 7.781], [10.351, 3.154, 9.91], [3.154, 8.936, 8.689], [8.895, 7.861, 10.801], [2.898, 2.672, 9.49], [5.884, 4.93, 5.188], [5.554, 3.842, 21.358], [5.556, 7.342, 21.352], [8.081, 0.348, 21.552], [2.373, 9.135, 17.632], [8.078, 7.347, 21.549], [4.297, 0.342, 22.936], [5.459, 0.497, 19.207], [9.547, 3.844, 22.947], [2.827, 7.339, 21.542], [3.691, 0.158, 18.27], [3.62, 7.691, 18.52], [0.307, 0.355, 21.354], [5.912, 9.761, 17.478], [1.544, 5.73, 19.48], [4.299, 3.84, 22.941], [4.222, 4.164, 16.071], [4.817, 0.41, 16.258], [5.587, 2.094, 23.315], [9.316, 1.97, 19.508], [0.303, 3.842, 21.364], [9.547, 7.345, 22.936], [7.802, 5.545, 17.79], [-0.119, 3.647, 19.207], [3.148, 2.088, 23.37], [1.385, 9.109, 19.65], [2.569, 3.931, 14.686], [0.339, 9.097, 23.298], [1.094, 7.594, 17.456], [1.716, 9.093, 21.831], [0.305, 7.341, 21.354], [2.831, 0.345, 21.545], [3.148, 9.09, 23.356], [3.149, 5.841, 16.628], [10.417, 0.236, 19.25], [5.229, 3.837, 19.242], [3.424, 3.98, 18.125], [8.398, 5.6, 23.369], [9.551, 0.346, 22.939], [5.558, 0.352, 21.356], [1.712, 2.092, 21.844], [9.004, 7.276, 17.658], [5.587, 9.093, 23.303], [6.175, 1.682, 17.526], [6.963, 5.595, 21.841], [2.55, 2.054, 18.139], [8.079, 3.845, 21.561], [1.366, 2.067, 19.779], [3.149, 5.595, 23.367], [5.465, 7.295, 19.284], [6.966, 9.097, 21.839], [9.504, 5.466, 19.137], [5.879, 4.454, 17.396], [7.801, 8.946, 17.722], [6.781, 2.161, 19.735], [4.296, 7.34, 22.931], [1.711, 5.589, 21.843], [8.4, 9.096, 23.367], [-0.025, 7.36, 19.126], [0.338, 5.597, 23.315], [6.963, 2.096, 21.846], [1.182, 0.369, 17.667], [8.595, 0.401, 17.766], [6.527, 9.095, 19.713], [3.44, 9.445, 15.931], [6.762, 5.564, 19.674], [3.729, 2.139, 16.369], [9.302, 9.055, 19.329], [5.699, 0.003, 14.545], [8.4, 2.095, 23.375], [5.587, 5.594, 23.308], [0.339, 2.092, 23.318], [2.828, 3.841, 21.558], [4.186, 2.122, 19.536], [5.423, 5.204, 14.715], [8.278, 5.739, 15.72], [7.814, 8.717, 15.66], [8.86, 7.027, 12.344], [6.323, 4.12, 13.681], [8.263, 7.262, 14.892], [2.977, 5.874, 18.426], [8.528, 3.546, 17.749], [0.955, 3.386, 17.596], [4.851, 8.119, 13.876], [8.05, 3.923, 13.441], [4.195, 1.711, 12.724], [7.334, 7.074, 13.28], [6.523, 7.19, 17.646], [0.566, 5.418, 15.902], [5.844, 10.003, 12.041], [4.02, 6.087, 10.883], [5.764, 1.162, 13.226], [4.27, 5.622, 19.654], [7.873, 1.972, 18.219], [9.765, 7.405, 13.849]]}, "run_times": ["melt and quench of 2 cells with the learned potential PET-MAD, 64 runs (166 atoms): 2,185 to 6,612 s each on 4 vCPUs (AMD EPYC, Intel Xeon).", "r²SCAN relaxation, 128 runs (166 atoms): 106 to 1,053 s each on 16 vCPUs (AMD EPYC, Intel Xeon).", "HSE06 single point, 4 runs (166 atoms): 388 to 528 s each on 16 vCPUs (AMD EPYC)."]}